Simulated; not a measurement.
{"formula": "La5Ta2O12", "space_group": "C2/m", "property": "surface energy and band edges", "of": {"face": "(1 1 -2)", "termination": "O, with TaO4 at 0.38 Å beneath it as cut"}, "method": {"name": "r²SCAN on a slab", "program": "dft", "known_error": "Magnets with a gap are untested, and on ten faces of other crystals ionisation energies were on average 0.8 eV too low in r²SCAN and 0.4 eV off in HSE06, and up to 1.7 and 1.1 too low."}, "notes": ["Those differ slightly, which adds to the error of any difference between the runs, and can by itself fail a check.", "The slab was started in the crystal's magnetic order, and no other was tried at the face.", "The cut breaks 11.1 La–O (2.44 to 2.58 Å) and 2.2 Ta–O (2.11 Å) bonds per nm², for the two new faces together.", "The slab's atoms weren't shaken in DFT, so any distortion that orders the orbitals at the face may have been missed. In our tests with a U on six faces whose ions have a choice of orbitals, shaking lowered two surface energies, by 12 and 23%.", "The slab is bare and stoichiometric. A learned potential (PET-OMat) chose its cut and starting positions, from which r²SCAN relaxed it, with its middle held. A reconstruction may have been missed.", "The values leave out spin–orbit coupling.", "The remaining notes are on the crystal's structure and ground state.", "r²SCAN can choose the wrong magnetic order, or give one to a crystal that really has none."], "caution": "Some of these results are doubtful; see the notes after them.", "structure": {"cell": {"a": 12.987, "b": 6.112, "c": 7.847, "beta": 107.43}, "sites": [["La", "2a", 0, 0, 0], ["La", "4i", 0.3073, 0, 0.1406], ["La", "4i", 0.3076, 0, 0.6685], ["Ta", "4h", 0, 0.2348, 0.5], ["O", "4i", 0.0014, 0, 0.6844], ["O", "4i", 0.4989, 0, 0.6717], ["O", "8j", 0.156, 0.2494, 0.0788], ["O", "8j", 0.1577, 0.2606, 0.5777]], "relaxed_in": "r²SCAN", "starting_structure": "a calculated one from the Alexandria database", "slab": {"atoms": 228, "thickness_A": 19.8, "surface_cell": {"a": 12.54, "b": 14.35, "gamma": 90.7}}}, "values": {"surface_energy_J_per_m2": 0.72, "ionisation_energy_eV": 2.57, "electron_affinity_eV": 1.68, "gap_at_face_eV": 0.89, "tensile_surface_stress_averaged_over_directions_N_per_m": 1.0, "outer_atoms_move_out_from_slab_middle_A": {"O": -0.24}}, "ground_state": {"method": "r²SCAN", "program": "dft", "energy_above_hull_meV_per_atom": 38, "magnetic_order": "antiferromagnetic"}, "notes_on_the_results": {"notes": ["HSE06 wasn't run on this slab, and so gives no band edges, but it gives the crystal a gap of 1.67 eV.", "The surface stress isn't converged with thickness: a thinner slab gives 0.6 N/m.", "The remaining notes are on the crystal's structure and ground state.", "Where a spin is spread over several atoms, as here, the gap in r²SCAN was typically about half of HSE06's in our tests."]}, "run_times": {"this_property": ["The learned potential PET-OMat, first guess at the structure, which DFT may not use (38 atoms): 7 s on 4 vCPUs (AMD EPYC).", "The learned potential PET-OMat, screening and relaxations of candidate slabs, 4 runs: from 61 s (at most 96 atoms, 1 face) to 6.8 min (at most 200 atoms, 7 faces) on 16 vCPUs, summing to 14 min.", "r²SCAN relaxation in a fixed cell (152 atoms, 4 k-points, spin-polarised, cell with vacuum, 8 steps): 17 s on one H100 GPU.", "r²SCAN relaxation in a fixed cell, 3 runs (spin-polarised, cell with vacuum): from 7.2 min (152 atoms, 4 k-points, 8 steps) to 16 min (228 atoms, 4 k-points, 13 steps) on 32 vCPUs (AMD EPYC), summing to 38 min.", "r²SCAN relaxation in a fixed cell, 4 runs (spin-polarised, cell with vacuum): from 2.2 min (76 atoms, 24 k-points, 2 steps) to 17 min (76 atoms, 8 k-points, 17 steps) on 16 vCPUs (AMD EPYC), summing to 31 min.", "r²SCAN single point, 10 runs: from 32 s (38 atoms, 60 k-points, spin-polarised) to 11 min (114 atoms, 48 k-points, spin-polarised, cell with vacuum) on 16 vCPUs, summing to 39 min.", "r²SCAN single point (38 atoms, 66 k-points, spin-polarised): 58 s on 4 vCPUs (AMD EPYC 9R45).", "r²SCAN single point (38 atoms, 66 k-points): 3 s on one H100 GPU.", "r²SCAN single point, 2 runs (40 k-points, spin-polarised, cell with vacuum): 7.5 min (76 atoms) and 9.8 min (114 atoms) on 32 vCPUs (AMD EPYC).", "r²SCAN single point with band energies, 3 runs (spin-polarised): from 17 s (38 atoms, 18 k-points, bands at 1 k-point) to 21 min (228 atoms, 6 k-points, bands at 14 k-points, cell with vacuum) on 16 vCPUs (AMD EPYC), summing to 21 min.", "r²SCAN relaxation in a fixed cell, with its SCF unconverged (76 atoms, 24 k-points, spin-polarised, cell with vacuum): 94 min on 16 vCPUs (AMD EPYC).", "r²SCAN relaxation in a fixed cell (76 atoms, 24 k-points, spin-polarised, cell with vacuum, 4 steps): 2.7 h on 32 vCPUs (Intel Xeon).", "r²SCAN single point (114 atoms, 40 k-points, spin-polarised, cell with vacuum): 3.7 h on 32 vCPUs (AMD EPYC).", "HSE06 single point with band energies (38 atoms, 18 k-points, bands at 6 k-points, spin-polarised): 1.9 min on 32 vCPUs (AMD EPYC).", "HSE06 single point, 2 runs (76 atoms, spin-polarised, cell with vacuum): 2.6 h (6 k-points) and 3.5 h (9 k-points) on 32 vCPUs (AMD EPYC).", "Together these used 481 vCPU-hours and 20 s of an H100.", "These runs were for 3 cuts of its faces together."]}}